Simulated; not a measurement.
{"formula": "Sc2Mg2Cu2AuZn", "space_group": "P-4m2", "property": "vacancy", "of": {"defect": "Zn vacancy", "charge": 0}, "method": {"name": "r²SCAN supercell, relaxed in a fixed cell", "program": "dft", "known_error": "In 25 pure metals the vacancy's energy was 0.3 eV from the measured one on average and up to 1.1 eV off; no alloy or metallic compound was checked, and of magnetic compounds only two oxides, whose O vacancies were 0.3 and 0.9 eV too high."}, "notes": ["It is in a supercell of 64 atoms that repeats every 11.2 Å.", "In the compound the chemical potential of Zn is at most its element's, and wherever it is lower, the vacancy costs less by as much.", "The values leave out spin–orbit coupling."], "structure": {"cell": {"a": 4.575, "c": 6.485}, "sites": [["Sc", "2g", 0, 0.5, 0.2514], ["Mg", "2g", 0, 0.5, 0.7481], ["Cu", "1a", 0, 0, 0], ["Cu", "1c", 0.5, 0.5, 0.5], ["Au", "1b", 0.5, 0.5, 0], ["Zn", "1d", 0, 0, 0.5]], "relaxed_in": "r²SCAN", "starting_structure": "a calculated one from the Open Quantum Materials Database"}, "values": {"formation_energy_with_its_atom_put_in_its_element_eV": 1.14, "the_same_with_no_atom_moved_eV": 1.29, "element_as": "hcp Zn (space group P6_3/mmc)", "change_of_net_moment_muB": 0.0}, "ground_state": {"method": "r²SCAN", "program": "dft", "energy_above_hull_meV_per_atom": 37, "magnetic_order": "none"}, "notes_on_the_results": {"notes": ["Relaxing moves the nearest atoms: 4 Mg by 0.07 Å outwards; 4 Sc by 0.18 Å inwards; 6 Cu by 0.07 Å outwards.", "A learned potential (PET-OMat) gave DFT its first guess, and found no other low minimum by pushing the atoms around this vacancy."]}, "run_times": {"this_property": ["The learned potential PET-OMat, relaxations of a supercell with a vacancy (63 atoms, 1 defect position): 27 s on 16 vCPUs (AMD EPYC).", "r²SCAN relaxation in a fixed cell, 2 runs (3×3×3 k-mesh, 4 steps): 76 s (63 atoms) and 93 s (64 atoms) on 16 vCPUs (Intel Xeon).", "r²SCAN single point, 4 runs (63 atoms): from 47 s (3×3×3 k-mesh) to 3.6 min (3×3×3 k-mesh, spin-polarised) on 16 vCPUs (Intel Xeon), summing to 8.7 min.", "r²SCAN single point, 2 runs (8 atoms): 18 s (216 k-points) and 33 s (1,000 k-points) on 4 vCPUs (Intel Xeon).", "Together these used 3.2 vCPU-hours.", "Its runs, timed or not, include those on the perfect crystal, but not any shared ones behind its element's energy."]}}